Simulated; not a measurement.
{"formula": "Ti4MoFe3", "space_group": "P4/mmm", "property": "orbital make-up of the electronic states", "method": {"name": "r²SCAN, with Löwdin's projections of the states", "program": "our DFT code", "known_error": "In our tests on 61 crystals, our DFT code and VASP agreed within 0.05 eV on a centre and 1 point on a share nine times in ten, but another choice of orbitals often changes a share by 10 to 60% of itself, and typically moves a centre by 0.1 eV, or by 0.3 for an early metal's d and 0.7 for a metal's p."}, "notes": ["Our DFT code projects the states on free atoms' orbitals, made orthogonal by Löwdin's method, and our own script averages over energy, so counts and shares are approximate.", "A shell's centre is the mean energy of the middle 80% of its filled states, over all its element's atoms, and its marks are the means around their 10% and 90% points. Its count includes its share of the bonds, so a formally empty shell has one too.", "Energies are from the Fermi level, and states are counted down to −12 eV, or −17 for Ti 3d and Mo 4d. A shell may have gaps between its marks, so its centre is a mean and needn't be a level. Weight in a distant band can pull a mark far out, and the centre too.", "Densities of states are of both spins, and are converged to about 5%, except beside narrow peaks and in dips. Those at the Fermi level are averaged over about 0.1 eV, so beside a steep edge they take in its tail.", "The rest of the states lies in shells that aren't named, such as most elements' outer s, or in no orbital, as between the atoms. Most metals' empty p shells aren't projected on, so their neighbours' counts and shares take in part of that weight.", "The remaining notes are on the crystal's structure and ground state.", "r²SCAN puts the magnetic metals Cr, Fe and Co too low in energy beside many of their compounds, so one that has been made can seem unstable, most of all where that element is among its competing phases."], "structure": {"cell": {"a": 2.977, "c": 12.161}, "sites": [["Ti", "2g", 0, 0, 0.1385], ["Ti", "2g", 0, 0, 0.3796], ["Mo", "1c", 0.5, 0.5, 0], ["Fe", "1d", 0.5, 0.5, 0.5], ["Fe", "2h", 0.5, 0.5, 0.2605]], "relaxed_in": "r²SCAN", "starting_structure": "a calculated one from the Alexandria database"}, "values": {"filled_shells": {"Ti 3d": {"electrons_per_atom": 2.9, "centre_eV": -2.13, "lower_mark_eV": -3.7, "upper_mark_eV": -0.7}, "Mo 4d": {"electrons_per_atom": 5.5, "centre_eV": -2.04, "lower_mark_eV": -3.7, "upper_mark_eV": -0.5}, "Fe 3d": {"electrons_per_atom": 7.0, "centre_eV": -1.86, "lower_mark_eV": -3.1, "upper_mark_eV": -1.0}}, "states_at_the_fermi_level_per_eV_per_atom": 0.5, "mean_states_per_eV_per_atom_in_ranges_from_the_fermi_level": {"−1.5 to 0 eV": 1.22, "−0.3 to 0 eV": 0.49, "0 to 0.3 eV": 0.57, "0 to 1.5 eV": 1.09}, "shares_at_the_fermi_level_percent": {"Ti 3d": 33, "Mo 4d": 30, "Fe 3d": 20, "the rest": 16}, "states_at_the_fermi_level_per_eV_per_atom_of_its_element": {"Ti 3d": 0.33, "Mo 4d": 1.21, "Fe 3d": 0.27}}, "ground_state": {"method": "r²SCAN", "program": "our DFT code", "energy_above_hull_meV_per_atom": 55, "magnetic_order": "none"}, "notes_on_the_results": {"notes": ["Within 1.5 eV of the Fermi level the density of states, per eV and atom and averaged over about 0.1 eV, is highest (2.38) at −1.25 eV. It stays above half of that from −2.33 to −0.83 eV, which reaches beyond those 1.5 eV. Within 1.5 eV of the Fermi level it is lowest (0.36) at +0.40 eV."]}, "run_times": {"this_property": ["Our DFT code, r²SCAN single point with density of states (8 atoms, 432 k-points, 2,904-point k-mesh for the density of states): 14 s on 16 vCPUs (AMD EPYC)."]}}